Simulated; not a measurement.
{"formula": "Ce3PdPt2InSn2", "space_group": "Amm2", "property": "relaxed structure and formation energy", "method": {"name": "r²SCAN", "program": "our DFT code", "known_error": "On alloys and other crystals with few anions or none in our tests, it missed measured formation enthalpies by 0.05 eV per atom and volumes by 1.5% on average. Its competing phases and elements may have used any of our builds. Put on one zero, their energies agreed within 0.13 meV per atom in nine of ten, but about one magnetic run in fifty ended in another state."}, "notes": ["A learned potential took the relaxation's first steps, and DFT finished it. No distortion of lower symmetry was looked for, except any that an order of spins or orbitals brings, so the crystal may be unstable against one.", "The values with spin–orbit coupling rest on a further run, with no atom moved and the spins started along c. All the others leave it out. In our tests on six compounds, our DFT code and VASP differed by 0.01 eV per atom on average in the coupling's effect on the formation energy.", "The hull is built from a list of measured and predicted phases of these elements, in the same method. Most of those were relaxed by a learned potential and then loosely by DFT, which in a few left the potential's cell as it was.", "In our tests the cohesive energies of 22 transition metals missed by 0.4 eV per atom on average, and a compound carries its elements' errors in proportion.", "The states at the Fermi level are averaged over about 0.1 eV.", "A label such as Ce1 counts that element's sites, in the structure's order.", "Our list of phases has no other structure of this formula, so none was compared.", "r²SCAN leaves the 4f electron of trivalent Ce at the Fermi level, which can make an insulator a metal. A partly filled 4f shell has several states in r²SCAN, and a calculation can end in one that is up to 0.1 eV per atom above the lowest. r²SCAN puts grey tin, the reference for Sn, about 0.1 eV per atom too far below white tin, the metal (against the real difference in Mehl et al., arXiv:2010.07168). So a metal's formation energy can be about 0.1 eV too high for each Sn atom, as our fit to measured intermetallics also finds, with a wide scatter. That changes its energy above the hull only where elemental Sn is a competing phase.", "r²SCAN can give a metal moments that are too large, or that the real one lacks, and can choose the wrong order.", "The moment on Ce is the spin alone, without the orbital moment, which opposes the spin and is usually larger."], "caution": "Some of these results are doubtful; see the notes after them.", "structure": {"cell": {"a": 4.16, "b": 13.19, "c": 7.601}, "sites": [["Ce", "2a", 0, 0, 0], ["Ce", "4d", 0, 0.2088, 0.3709], ["Pd", "2a", 0, 0, 0.5875], ["Pt", "4e", 0.5, 0.166, 0.0809], ["In", "2b", 0.5, 0, 0.3336], ["Sn", "4e", 0.5, 0.1243, 0.7031]], "relaxed_in": "r²SCAN", "before_relaxation": {"source": "a calculated one from the Open Quantum Materials Database", "space_group": "Amm2", "cell": {"a": 4.209, "b": 13.356, "c": 7.735}, "sites": [["Ce", "2a", 0, 0, 0], ["Ce", "4d", 0, 0.2073, 0.3761], ["Pd", "2a", 0, 0, 0.5891], ["Pt", "4e", 0.5, 0.1667, 0.0844], ["In", "2b", 0.5, 0, 0.3351], ["Sn", "4e", 0.5, 0.1243, 0.7072]]}}, "values": {"formation_energy_eV_per_atom": -1.057, "energy_above_hull_meV_per_atom": 0, "cohesive_energy_eV_per_atom": 5.09, "band_gap_eV": 0.0, "states_at_fermi_level_per_eV_per_atom": 0.71, "unenhanced_sommerfeld_coefficient_mJ_per_K2_per_mol_of_atoms": 1.68, "density_g_per_cm3": 10.11, "volume_Å3_per_atom": 23.17, "magnetic_order": "antiferromagnetic", "kind_of_order_is_decided_in_this_method": false, "net_moment_μB_per_formula_unit": 0.0, "formation_energy_with_spin_orbit_eV_per_atom": -1.035, "band_gap_with_spin_orbit_eV": 0.0, "states_at_fermi_level_with_spin_orbit_per_eV_per_atom": 0.81, "dimensions_of_bonding": 3, "is_polar": true, "nearest_neighbours_Å": {"Pd–Sn": 2.79, "Pd–In": 2.84, "Pt–In": 2.91, "Ce–Pt": 3.08}, "neighbours": {"Ce1": "4 Pt at 3.08 Å, 1 Pd at 3.14 Å, 2 In at 3.28 Å, 4 Sn at 3.48 Å and 4 Ce (2 at 3.94 and 2 at 3.96 Å)", "Ce2": "4 Pt (2 at 3.08 and 2 at 3.10 Å), 1 Pd at 3.21 Å, 4 Sn (2 at 3.29 and 2 at 3.46 Å), 2 In at 3.46 Å and 4 Ce (1 at 3.94, 2 at 3.95 and 1 at 3.96 Å)", "Pd": "4 Sn at 2.79 Å, 2 In at 2.84 Å and 3 Ce (1 at 3.14 and 2 at 3.21 Å)", "Pt": "1 In at 2.91 Å, 2 Sn at 2.92 Å and 6 Ce (4 at 3.08 and 2 at 3.10 Å)", "In": "2 Pd at 2.84 Å, 2 Pt at 2.91 Å, 2 Sn at 3.25 Å and 6 Ce (2 at 3.28 and 4 at 3.46 Å)", "Sn": "2 Pd at 2.79 Å, 2 Pt at 2.92 Å, 1 In at 3.25 Å, 1 Sn at 3.28 Å and 6 Ce (2 at 3.29, 2 at 3.46 and 2 at 3.48 Å)"}, "lowest_mixture_of_other_formulas": [{"formula": "Ce3Pt3InSn2", "space_group": "Amm2", "share_of_atoms": 0.571, "formation_energy_eV_per_atom": -1.114, "structure_is_from": "OQMD"}, {"formula": "CePdSn", "space_group": "P-62m", "share_of_atoms": 0.286, "formation_energy_eV_per_atom": -0.929, "structure_is_from": "the Materials Project"}, {"formula": "Ce3PdPt2In3", "space_group": "P-62m", "share_of_atoms": 0.143, "formation_energy_eV_per_atom": -1.007, "structure_is_from": "OQMD"}], "energy_above_that_mixture_meV_per_atom": -11}, "notes_on_the_results": {"notes": ["The formation energy is relative to fcc Ce, fcc Pd (ferromagnetic in r²SCAN, unlike the real metal; the moments lower that metal by about 10 meV per Pd atom), fcc Pt, tetragonal In and grey Sn.", "The magnetic order is undecided, since the lowest states are too close to rank with confidence."]}, "run_times": {"relaxation_and_ground_state": ["The learned potential PET-MAD, first guess at the structure, which DFT may not use (9 atoms): 14 s on 4 vCPUs (AMD EPYC).", "Our DFT code, r²SCAN single point, 2 runs (9 atoms): 9 s (168 k-points, light settings) and 16 s (54 k-points, spin-polarised) on 4 vCPUs (AMD EPYC).", "Our DFT code, r²SCAN relaxation (9 atoms, 180 k-points, spin-polarised, 5 steps): 19 s on 16 vCPUs (AMD EPYC).", "Our DFT code, r²SCAN single point, 5 runs (9 atoms, spin-polarised, light settings): from 67 s (168 k-points) to 80 s (192 k-points) on 4 vCPUs (AMD EPYC), summing to 6.1 min.", "Our DFT code, r²SCAN single point, 12 runs (spin-polarised): from 37 s (9 atoms, 168 k-points, light settings) to 3.0 min (9 atoms, 480 k-points) on 16 vCPUs (AMD EPYC), summing to 16 min.", "Our DFT code, r²SCAN single point with band energies (18 atoms, 240 k-points, bands at 98 k-points, spin-polarised): 4.8 min on 16 vCPUs (AMD EPYC).", "Our DFT code, r²SCAN single point with density of states (18 atoms, 48 k-points, 384-point k-mesh for the density of states, spin-polarised): 61 s on 16 vCPUs (AMD EPYC).", "Our DFT code, r²SCAN+SOC single point with density of states (18 atoms, 48 k-points, 384-point k-mesh for the density of states): 71 s on 16 vCPUs (AMD EPYC).", "Together these used 6.6 vCPU-hours."]}}